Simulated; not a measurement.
{"formula": "Ta3GaSi", "space_group": "Cmmm", "property": "orbital make-up of the electronic states", "method": {"name": "r²SCAN, with Löwdin's projections of the states", "program": "our DFT code", "known_error": "In our tests on 61 crystals, our DFT code and VASP agreed within 0.05 eV on a centre and 1 point on a share nine times in ten, but another choice of orbitals often changes a share by 10 to 60% of itself, and typically moves a centre by 0.1 eV, or by 0.3 for an early metal's d and 0.7 for a metal's p."}, "notes": ["Our DFT code projects the states on free atoms' orbitals, made orthogonal by Löwdin's method, and our own script averages over energy, so counts and shares are approximate.", "A shell's centre is the mean energy of the middle 80% of its filled states, over all its element's atoms, and its marks are the means around their 10% and 90% points. Its count includes its share of the bonds, so a formally empty shell has one too.", "Energies are from the Fermi level, and states are counted down to −17 eV. A shell may have gaps between its marks, so its centre is a mean and needn't be a level. Weight in a distant band can pull a mark far out, and the centre too.", "Densities of states are of both spins, and are converged to about 5%, except beside narrow peaks and in dips. Those at the Fermi level are averaged over about 0.1 eV, so beside a steep edge they take in its tail.", "The rest of the states lies in shells that aren't named, such as most elements' outer s, or in no orbital, as between the atoms. Most metals' empty p shells aren't projected on, so their neighbours' counts and shares take in part of that weight.", "These states are calculated without spin–orbit coupling, which would split Ta 5d."], "values": {"filled_shells": {"Ta 5d": {"electrons_per_atom": 4.1, "centre_eV": -2.74, "lower_mark_eV": -6.4, "upper_mark_eV": -0.9}, "Ga 4s": {"electrons_per_atom": 1.0, "centre_eV": -7.95, "lower_mark_eV": -10.2, "upper_mark_eV": -4.4}, "Ga 4p": {"electrons_per_atom": 2.4, "centre_eV": -3.77, "lower_mark_eV": -7.8, "upper_mark_eV": -1.7}, "Si 3p": {"electrons_per_atom": 2.8, "centre_eV": -4.59, "lower_mark_eV": -7.9, "upper_mark_eV": -2.4}}, "states_at_the_fermi_level_per_eV_per_atom": 0.29, "mean_states_per_eV_per_atom_in_ranges_from_the_fermi_level": {"−1.5 to 0 eV": 0.42, "−0.3 to 0 eV": 0.28, "0 to 0.3 eV": 0.32, "0 to 1.5 eV": 0.5}, "shares_at_the_fermi_level_percent": {"Ta 5d": 84, "Ga 4p": 6, "Si 3p": 3, "the rest": 6}, "states_at_the_fermi_level_per_eV_per_atom_of_its_element": {"Ta 5d": 0.41, "Ga 4s": 0.006, "Ga 4p": 0.093, "Si 3p": 0.05}}, "structure": {"cell": {"a": 9.516, "b": 9.649, "c": 3.485}, "sites": [["Ta", "4e", 0.25, 0.25, 0], ["Ta", "4h", 0.1663, 0, 0.5], ["Ta", "4j", 0, 0.3182, 0.5], ["Ga", "4g", 0.3731, 0, 0], ["Si", "4i", 0, 0.1251, 0]], "relaxed_in": "r²SCAN", "starting_structure": "a calculated one, made by putting other elements into a structure from the Materials Project or the Crystallography Open Database and relaxing it with the learned potential PET-OMat"}, "ground_state": {"method": "r²SCAN", "program": "our DFT code", "energy_above_hull_meV_per_atom": 22, "magnetic_order": "none"}, "notes_on_the_results": {"notes": ["Within 1.5 eV of the Fermi level the density of states, per eV and atom and averaged over about 0.1 eV, is highest (0.79) at −1.45 eV. Within 1.5 eV of the Fermi level it is lowest (0.23) at −0.45 eV."]}, "run_times": {"this_property": ["Our DFT code, r²SCAN single point with density of states (10 atoms, 360 k-points, 1,900-point k-mesh for the density of states): 26 s on 16 vCPUs (AMD EPYC)."]}}